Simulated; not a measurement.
{"formula": "BaCuCmO2(BO3)", "space_group": "P4bm", "property": "relaxed structure and formation energy", "method": {"name": "r²SCAN+U (U = 3 eV on Cu)", "program": "dft", "known_error": "On oxides, oxysalts and halides of mono- and divalent Cu in our tests, each left out of the fit of its elements' energies, it missed measured formation enthalpies by 0.02 eV per atom on average."}, "notes": ["DFT took every step of the relaxation. No distortion of lower symmetry was looked for, except any that an order of spins or orbitals brings, so the crystal may be unstable against one.", "The values with spin–orbit coupling rest on a further run, with no atom moved and the spins started along c. All the others leave it out. With Pa to Cm we haven't tested the coupling's effect on the formation energy against measurement, and it can differ much between functionals and between programs.", "The hull is built from a list of measured and predicted phases of these elements, in the same method. Most of those were relaxed by a learned potential and then loosely by DFT, which in a few left the potential's cell as it was.", "The energies of the metals with a U, and of O₂, F₂ and Cl₂, each have a shift that is fitted to measured formation enthalpies.", "The density takes Cm's mass number as 247.", "A label such as O1 counts that element's sites, in the structure's order.", "Our list of phases has no other structure of this formula, so none was compared.", "Nearly all the compounds of Cm from which the hull is built are copies of like elements' compounds, so a missing competing phase is likelier than usual.", "Curium has no stable isotope, so this crystal is radioactive.", "In our tests on ten oxides and oxychlorides of divalent Cu, the gap in r²SCAN with a U missed measured ones by 0.4 eV on average, and was from 1.0 too narrow to 0.4 too wide.", "With spin–orbit coupling a gap in r²SCAN+U is usually too narrow, so it needn't be nearer the real one than the gap without.", "r²SCAN+U can choose the wrong magnetic order, or give one to a crystal that really has none."], "caution": "Some of these results are doubtful; see the notes after them.", "values": {"formation_energy_eV_per_atom": -2.739, "energy_above_hull_meV_per_atom": 0, "band_gap_eV": 1.13, "gap_is_direct": false, "least_direct_gap_eV": 1.46, "density_g_per_cm3": 7.88, "volume_Å3_per_atom": 12.62, "magnetic_order": "antiferromagnetic", "kind_of_order_is_decided_in_this_method": true, "net_moment_μB_per_formula_unit": 0.0, "formation_energy_with_spin_orbit_eV_per_atom": -2.73, "band_gap_with_spin_orbit_eV": 0.83, "dimensions_of_bonding": 3, "is_polar": true, "nearest_neighbours_Å": {"B–O": 1.38, "Cu–O": 1.94, "Cm–O": 2.47, "Ba–O": 2.79}, "neighbours": {"Ba": "12 O (4 at 2.79, 4 at 2.91 and 4 at 3.22 Å) [distorted BaO₁₂ cuboctahedron]", "Cu": "5 O (2 at 1.94, 2 at 1.98 and 1 at 2.43 Å) [CuO₅ square pyramid]", "Cm": "8 O at 2.47 Å", "B": "3 O at 1.38 Å", "O1": "1 B at 1.38 Å, 1 Cu at 2.43 Å (B–O–Cu 180°) and 4 Ba at 2.79 Å", "O2": "1 B at 1.38 Å, 2 Cm at 2.47 Å and 2 Ba at 3.22 Å", "O3": "2 Cu at 1.94 and 1.98 Å (172° apart), 2 Cm at 2.47 Å and 2 Ba at 2.91 Å"}, "shortest_distances_of_other_pairs_Å": {"Cu–Cm": 3.22, "Ba–B": 3.29, "Ba–Cu": 3.42, "Ba–Cm": 3.68, "Ba–Ba": 3.9, "Cu–Cu": 3.9, "Cm–Cm": 3.9}, "lowest_mixture_of_other_formulas": [{"formula": "Ba2Cu(BO3)2", "space_group": "Pnma", "share_of_atoms": 0.611, "formation_energy_eV_per_atom": -2.675, "structure_is_from": "the Materials Project"}, {"formula": "CuCm2O4", "space_group": "Cmce", "share_of_atoms": 0.389, "formation_energy_eV_per_atom": -2.802, "structure_is_by_analogy": true}], "energy_above_that_mixture_meV_per_atom": -15}, "structure": {"cell": {"a": 5.519, "c": 7.457}, "sites": [["Ba", "2a", 0, 0, 0], ["Cu", "2b", 0.5, 0, 0.2715], ["Cm", "2a", 0, 0, 0.4938], ["B", "2b", 0.5, 0, 0.7598], ["O", "2b", 0.5, 0, 0.9455], ["O", "4c", 0.1554, 0.6554, 0.6713], ["O", "4c", 0.2526, 0.7526, 0.2898]], "relaxed_in": "r²SCAN+U (U = 3 eV on Cu)", "before_relaxation": {"source": "a guess, made by putting other elements into another crystal's structure, with its cell estimated from like compounds, by learned potentials and a fit to DFT's volumes", "space_group": "P4bm", "cell": {"a": 5.471, "c": 7.538}, "sites": [["Ba", "2a", 0, 0, 0], ["Cu", "2b", 0.5, 0, 0.2759], ["Cm", "2a", 0, 0, 0.4946], ["B", "2b", 0.5, 0, 0.7548], ["O", "2b", 0.5, 0, 0.9392], ["O", "4c", 0.1563, 0.6563, 0.6675], ["O", "4c", 0.2525, 0.7525, 0.294]]}}, "notes_on_the_results": {"notes": ["Through its 12 O, Ba shares faces with 4 Ba, 4 Cu and 2 Cm, edges with 4 B, and corners with 4 Ba and 8 Cm. Through its 5 O, Cu shares faces with 4 Ba, edges with 4 Cm, and corners with 4 Cu (Cu–O–Cu 172°) and 1 B. Through its 8 O, Cm shares faces with 2 Ba, edges with 4 Cu and 4 Cm, and corners with 8 Ba and 4 B. Through its 3 O, B shares edges with 4 Ba, and corners with 1 Cu and 4 Cm.", "The formation energy is relative to bcc Ba, Cu's fitted energy, antiferromagnetic distorted double hcp Cm, α-rhombohedral B and O₂'s fitted energy.", "The relaxed crystal is itself among the listed phases, one built by analogy with a form of BaSmCuBO₅.", "Occupations of the d shells' natural orbitals, out of 1 for each spin, with U = 3 eV on Cu: Cu, majority 1.00 × 3, 0.98, 0.97 and minority 1.00 × 3, 0.98, 0.42.", "The electrons with a U may settle in several states, and this is the lowest that a search found in this cell.", "The band gap is indirect, from X to M. The least direct gap lies at M."]}, "run_times": {"relaxation_and_ground_state": ["r²SCAN+U single point, 10 runs (18 atoms, spin-polarised): from 32 s (24 k-points, light settings) to 2.5 min (180 k-points, light settings) on 4 vCPUs (Intel Xeon), summing to 16 min.", "r²SCAN+U single point, 18 runs (spin-polarised): from 35 s (18 atoms, 108 k-points, light settings) to 6.3 min (18 atoms, 200 k-points) on 16 vCPUs, summing to 45 min.", "r²SCAN+U relaxation, 6 runs (18 atoms, spin-polarised): from 2.7 min (36 k-points, 10 steps) to 12 min (96 k-points, 10 steps) on 16 vCPUs (Intel Xeon), summing to 39 min.", "r²SCAN+U search for the lowest filling of the orbitals (18 atoms, 18 k-points, spin-polarised, light settings): 36 s on 4 vCPUs (Intel Xeon).", "r²SCAN+U single point with band energies, 3 runs (18 atoms, 200 k-points, spin-polarised): from 65 s (bands at 41 k-points) to 1.9 min (bands at 15 k-points) on 16 vCPUs, summing to 4.5 min.", "r²SCAN+U single point with band energies (18 atoms, 36 k-points, bands at 11 k-points, spin-polarised): 2.0 min on 4 vCPUs (Intel Xeon).", "r²SCAN+U+SOC single point with band energies, 2 runs (18 atoms, 36 k-points): 2.6 min (bands at 11 k-points) and 21 min (with a search for the band edges over many further k-points) on 16 vCPUs (Intel Xeon).", "Together these used 31 vCPU-hours."]}}